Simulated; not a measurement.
{"material": "amorphous SiO₂/largely crystalline HfO₂ with an oxide layer of 75% Sn and 25% Y", "family": "dipole layers between amorphous silica and largely crystalline hafnia", "design": {"dopant": "Sn", "codopant": "Y", "share": 25}, "added_cations_1e14_per_cm2": {"Sn": 5.44, "Y": 1.81}, "method": "Learned potentials made this structure. NEP89 quenched the two films, and PET-MAD relaxed them, and then, with every mass set to 25 u, melted the middle of the stack at 5000 K, held it at 3200 K for 4.5 ps, cooled it to 1400 K in 9 ps and then to 100 K, and relaxed it. r²SCAN at 500 eV (PAW, Γ point, dipole correction) then relaxed it for up to 12 steps, towards 0.12 eV/Å. Atoms tagged 0 stayed where the potentials put them, and those tagged 2 moved as one body. The undoped stacks' and crystalline oxides' values were calculated beforehand in the DFT code, with the same PAW files. A threshold shift is the vacuum step of a blank, which is the same stack with a layer of HfO₂, less this stack's.", "check_against_measurements": "This method missed its check: for six elements, differences between mean shifts were 0.32 V off, where 0.25 was allowed and predicting no change gives 0.44. That supports a large change's direction, and not its size. The other quantities are unchecked. No measured shift was compared for Sn. Measured with Y alone, in other stacks: −0.14 V for 0.1 nm of its oxide, and −0.22 V for 0.7 nm (Zheng et al., IEEE Transactions on Electron Devices, 2022).", "limits": "There is no silicon channel, gate metal or fixed charge, and the layer was put at the interface by hand. The potentials have no explicit long-range electrostatics. PET-MAD's energies favour large dipoles more than r²SCAN's do, so it probably exaggerates differences between layers. The slab's free faces can set its gap. The melt's height is fixed by an assumed volume for each oxide, which the added thickness mostly repeats.", "note": "This is one small glass. Its step scatters from glass to glass by 0.6 to 1.2 V, depending on the layer, so only the mean of many is a prediction. A state's shares are as the DFT code divides it among the atoms, and another division would give other shares.", "zero_of_the_shifts": "The blank only adds HfO₂ to HfO₂, which should shift nothing, yet its vacuum step lies 0.26 ± 0.05 V from that of the stack with no layer, for an unknown cause. So the zero of these shifts is unsure by about that much, and those from the blank were mostly more negative than the measured ones. This layer's mean shift is negative from the blank and positive from the stack with no layer, so the calculation doesn't show which way it moves a threshold.", "threshold_shift_of_all_cells_V": {"mean": -0.056, "standard_error": 0.067, "cells": 123, "mean_from_the_stack_with_no_layer": 0.187}, "r2SCAN": {"vacuum_step_hafnia_less_silica_eV": -0.838, "slab_gap_eV": 3.303, "highest_filled_state_shares": {"O": 0.94, "Si": 0.0, "Hf": 0.05, "Sn": 0.01, "Y": 0.0}, "lowest_empty_state_shares": {"O": 0.63, "Si": 0.01, "Hf": 0.05, "Sn": 0.29, "Y": 0.02}, "threshold_shift_V": -0.046, "largest_force_left_eV_per_angstrom": 1.457, "dopants": {"Sn": {"effective_coordination_number": 5.18, "oxygen_bond_angstrom": 2.051, "share_of_its_oxygens_on_Si": 0.04, "share_of_its_oxygens_on_Hf": 0.8}, "Y": {"effective_coordination_number": 5.21, "oxygen_bond_angstrom": 2.255, "share_of_its_oxygens_on_Si": 0.18, "share_of_its_oxygens_on_Hf": 0.55}}, "Si_O_Si_bridges": 48, "oxygens_on_one_Si": 1, "O_O_bonds": 0}, "structure_from_the_learned_potentials": {"cell_angstrom": [10.5, 10.5, 29.0], "elements": "O Si O O O O Si O O O Si O O Si O O Si Si Si O O Si O O O Si Si O Si O O O Si O O Si Si O O Si O Si O Si O O O O Si Si O O Si O O Si O O Si O O O O O O O Si O O O Si O O O Hf O O O O O Hf O O Hf O O Hf O O O Hf O O O Hf O O O Hf O Hf O O O O O O O O O O O Hf O O Hf Hf Hf O O Hf O O Hf Hf Hf Hf Hf Hf Hf O O O Hf Hf Hf O O O O O O Hf O Sn Sn O Sn O O Y O O O O Sn O O Sn O Sn O O O O O Y", "tags": "01001000101100110111010010110011010010011000100000010010000101110110111111221222111211221221211221211122211212222211212222212122211111112111121211111111111111111111111", "positions_angstrom": [[7.891, 5.193, 6.168], [9.338, 1.794, 10.241], [6.822, 0.282, 7.898], [1.609, 0.13, 7.849], [1.866, 1.524, 10.137], [0.536, 1.276, 5.727], [8.693, 3.921, 6.832], [8.406, 7.182, 7.87], [3.566, 8.929, 11.871], [0.491, 7.145, 7.762], [8.841, 4.689, 9.938], [7.812, 1.706, 9.719], [2.058, 3.404, 5.218], [9.74, 7.282, 8.808], [9.701, 6.098, 9.959], [7.067, 8.939, 9.782], [4.563, 2.6, 8.107], [2.38, 7.996, 11.229], [3.269, 5.052, 11.226], [7.32, 5.043, 10.412], [5.439, 8.671, 7.602], [9.987, 9.345, 10.989], [3.94, 5.146, 5.08], [1.858, 6.798, 5.489], [5.257, 6.61, 9.406], [4.308, 0.776, 5.778], [6.047, 5.997, 10.699], [0.939, 8.722, 11.5], [6.03, 9.64, 8.752], [7.02, 7.79, 5.695], [6.062, 9.79, 12.092], [3.933, 1.07, 11.748], [7.302, 1.797, 8.164], [9.877, 8.754, 9.48], [4.41, 7.724, 5.334], [0.564, 7.515, 6.166], [7.128, 8.695, 11.387], [9.622, 7.086, 5.538], [4.414, 2.258, 5.03], [3.161, 2.192, 10.851], [9.804, 0.488, 11.141], [1.221, 1.483, 8.651], [6.127, 2.892, 8.205], [3.434, 6.524, 5.816], [4.864, 5.224, 11.488], [3.928, 3.719, 7.152], [5.436, 10.142, 5.421], [4.317, 1.161, 7.37], [8.194, 6.815, 6.289], [3.628, 3.622, 5.564], [8.135, 2.38, 6.88], [2.595, 6.45, 11.932], [0.884, 2.815, 6.148], [3.536, 6.479, 7.426], [10.137, 1.556, 8.865], [1.424, 10.497, 6.227], [8.848, 4.271, 8.393], [2.868, 0.084, 5.49], [5.616, 8.594, 5.985], [9.468, 3.376, 10.751], [0.703, 9.109, 5.908], [6.522, 7.216, 11.678], [2.775, 3.566, 11.655], [4.837, 10.131, 9.768], [10.112, 3.799, 6.059], [4.088, 2.645, 9.627], [3.667, 6.58, 8.984], [1.507, 2.741, 7.664], [2.802, 7.8, 9.67], [8.69, 8.765, 11.789], [4.583, 10.124, 11.38], [2.993, 5.253, 9.651], [3.236, 3.431, 16.12], [3.05, 8.7, 20.179], [10.109, 0.67, 22.441], [8.361, 10.054, 22.154], [3.052, 3.472, 20.24], [6.609, 9.732, 23.966], [8.36, 7.331, 21.962], [8.357, 2.081, 21.955], [6.597, 4.966, 18.528], [1.537, 4.109, 18.096], [6.559, 3.478, 20.017], [4.858, 8.585, 23.543], [9.931, 3.888, 16.403], [8.269, 3.732, 18.282], [1.358, 8.587, 23.547], [1.358, 4.808, 22.157], [2.1, 7.229, 14.929], [4.858, 10.055, 22.151], [8.358, 3.332, 23.541], [6.613, 6.095, 20.32], [8.359, 4.806, 22.154], [9.896, 1.274, 16.785], [8.23, 7.451, 19.83], [3.11, 2.039, 23.91], [3.113, 7.291, 23.919], [10.036, 0.939, 20.128], [6.608, 5.92, 22.445], [3.008, 0.96, 20.343], [10.077, 10.422, 18.308], [7.913, 1.336, 15.067], [4.856, 4.807, 22.155], [6.605, 7.292, 23.914], [6.608, 2.04, 23.908], [3.155, 6.163, 20.353], [6.55, 3.708, 16.393], [4.855, 7.332, 21.959], [2.98, 7.032, 17.995], [4.856, 2.081, 21.954], [10.105, 2.038, 23.913], [1.358, 10.056, 22.154], [3.108, 0.67, 22.439], [1.355, 7.334, 21.964], [7.92, 1.215, 18.191], [8.296, 2.36, 19.88], [8.36, 8.584, 23.545], [6.389, 10.15, 14.831], [3.107, 9.733, 23.967], [1.355, 2.083, 21.957], [4.857, 3.332, 23.54], [10.11, 9.731, 23.97], [10.106, 7.289, 23.923], [10.046, 4.944, 18.221], [10.108, 5.922, 22.448], [1.443, 2.516, 19.846], [1.357, 3.334, 23.543], [6.61, 0.669, 22.439], [3.107, 5.922, 22.447], [6.543, 10.194, 18.76], [4.779, 9.106, 18.563], [4.72, 4.178, 18.443], [6.695, 0.941, 20.378], [4.757, 8.074, 16.75], [4.779, 7.516, 19.885], [4.736, 2.511, 19.872], [6.608, 4.48, 23.968], [6.56, 8.651, 20.151], [3.019, 9.365, 16.79], [10.148, 6.466, 20.238], [8.324, 6.19, 18.276], [10.108, 4.479, 23.97], [1.587, 7.313, 19.747], [3.106, 4.48, 23.97], [8.273, 2.609, 16.555], [9.638, 0.134, 14.942], [8.191, 9.452, 14.306], [3.036, 10.239, 18.719], [1.077, 9.117, 18.73], [4.642, 4.529, 13.86], [3.97, 6.586, 14.044], [5.161, 8.426, 14.744], [1.598, 1.238, 18.166], [4.803, 1.077, 18.459], [0.624, 1.268, 14.424], [5.011, 3.187, 15.182], [6.373, 9.589, 16.721], [5.208, 1.278, 14.766], [3.249, 5.046, 17.449], [0.549, 6.669, 17.78], [1.435, 8.044, 16.568], [10.426, 9.348, 16.349], [10.151, 3.555, 19.824], [8.586, 9.174, 18.784], [4.353, 6.112, 16.082], [5.675, 6.806, 18.117], [1.213, 2.451, 16.201]]}, "structure_after_r2SCAN": {"cell_angstrom": [10.5, 10.5, 29.0], "elements": "O Si O O O O Si O O O Si O O Si O O Si Si Si O O Si O O O Si Si O Si O O O Si O O Si Si O O Si O Si O Si O O O O Si Si O O Si O O Si O O Si O O O O O O O Si O O O Si O O O Hf O O O O O Hf O O Hf O O Hf O O O Hf O O O Hf O O O Hf O Hf O O O O O O O O O O O Hf O O Hf Hf Hf O O Hf O O Hf Hf Hf Hf Hf Hf Hf O O O Hf Hf Hf O O O O O O Hf O Sn Sn O Sn O O Y O O O O Sn O O Sn O Sn O O O O O Y", "tags": "01001000101100110111010010110011010010011000100000010010000101110110111111221222111211221221211221211122211212222211212222212122211111112111121211111111111111111111111", "positions_angstrom": [[7.891, 5.193, 6.168], [9.338, 1.835, 10.226], [6.822, 0.282, 7.898], [1.609, 0.13, 7.849], [1.854, 1.557, 10.133], [0.536, 1.276, 5.727], [8.693, 3.921, 6.832], [8.406, 7.182, 7.87], [3.472, 8.993, 11.737], [0.491, 7.145, 7.762], [8.842, 4.71, 9.938], [7.814, 1.739, 9.712], [2.058, 3.404, 5.218], [9.74, 7.282, 8.808], [9.732, 6.101, 9.948], [7.061, 8.976, 9.801], [4.563, 2.6, 8.107], [2.316, 8.069, 11.049], [3.337, 5.116, 11.603], [7.342, 5.079, 10.42], [5.439, 8.671, 7.602], [9.916, 9.395, 10.991], [3.94, 5.146, 5.08], [1.858, 6.798, 5.489], [5.246, 6.605, 9.468], [4.308, 0.776, 5.778], [6.056, 6.014, 10.772], [0.898, 8.791, 11.425], [6.03, 9.64, 8.752], [7.02, 7.79, 5.695], [5.948, 9.836, 12.002], [3.923, 1.087, 11.705], [7.302, 1.797, 8.164], [9.789, 8.745, 9.507], [4.41, 7.724, 5.334], [0.564, 7.515, 6.166], [7.073, 8.769, 11.418], [9.622, 7.086, 5.538], [4.414, 2.258, 5.03], [3.146, 2.243, 10.849], [9.793, 0.538, 11.122], [1.221, 1.483, 8.651], [6.127, 2.892, 8.205], [3.434, 6.524, 5.816], [4.98, 5.189, 11.633], [3.928, 3.719, 7.152], [5.436, 10.142, 5.421], [4.317, 1.161, 7.37], [8.194, 6.815, 6.289], [3.628, 3.622, 5.564], [8.135, 2.38, 6.88], [2.484, 6.644, 11.894], [0.884, 2.815, 6.148], [3.536, 6.479, 7.426], [10.131, 1.567, 8.845], [1.424, 10.497, 6.227], [8.848, 4.271, 8.393], [2.868, 0.084, 5.49], [5.616, 8.594, 5.985], [9.481, 3.404, 10.739], [0.703, 9.109, 5.908], [6.57, 7.258, 11.687], [2.793, 3.546, 11.73], [4.782, 10.158, 9.669], [10.112, 3.799, 6.059], [4.069, 2.656, 9.608], [3.66, 6.5, 9.023], [1.507, 2.741, 7.664], [2.766, 7.808, 9.526], [8.628, 8.907, 11.886], [4.528, 10.152, 11.275], [3.085, 5.273, 9.928], [2.234, 4.18, 15.984], [2.009, 9.513, 20.202], [9.046, 1.527, 22.483], [7.298, 10.911, 22.196], [1.972, 4.297, 20.158], [5.546, 10.589, 24.008], [7.297, 8.187, 22.004], [7.293, 2.938, 21.997], [5.55, 5.801, 18.649], [0.492, 4.886, 17.945], [5.504, 4.306, 20.084], [3.795, 9.442, 23.585], [8.83, 4.627, 16.349], [7.122, 4.501, 18.214], [0.294, 9.443, 23.589], [0.294, 5.665, 22.199], [1.028, 8.003, 14.974], [3.795, 10.912, 22.194], [7.294, 4.188, 23.583], [5.555, 6.936, 20.366], [7.296, 5.662, 22.197], [8.832, 2.056, 16.8], [7.212, 8.273, 19.888], [2.046, 2.896, 23.952], [2.05, 8.147, 23.961], [8.974, 1.789, 20.146], [5.545, 6.776, 22.488], [1.938, 1.787, 20.372], [9.034, 11.236, 18.338], [6.878, 2.029, 15.068], [3.793, 5.664, 22.197], [5.542, 8.148, 23.956], [5.544, 2.896, 23.95], [2.095, 6.998, 20.372], [5.499, 4.437, 16.073], [3.791, 8.189, 22.001], [1.917, 7.77, 17.912], [3.793, 2.938, 21.997], [9.042, 2.895, 23.956], [0.294, 10.913, 22.196], [2.045, 1.527, 22.482], [0.292, 8.191, 22.006], [6.841, 2.002, 18.2], [7.213, 3.17, 19.891], [7.296, 9.441, 23.587], [5.381, 10.868, 14.882], [2.044, 10.589, 24.009], [0.292, 2.94, 21.999], [3.794, 4.188, 23.582], [9.047, 10.588, 24.012], [9.042, 8.146, 23.965], [8.962, 5.693, 18.115], [9.044, 6.778, 22.49], [0.366, 3.303, 19.872], [0.293, 4.191, 23.585], [5.547, 1.525, 22.481], [2.044, 6.779, 22.489], [5.479, 10.993, 18.806], [3.716, 9.882, 18.57], [3.72, 4.889, 18.383], [5.644, 1.767, 20.399], [3.688, 8.831, 16.773], [3.728, 8.341, 19.942], [3.673, 3.319, 19.904], [5.544, 5.337, 24.01], [5.508, 9.47, 20.171], [1.95, 10.128, 16.82], [9.088, 7.359, 20.335], [7.28, 6.961, 18.356], [9.044, 5.336, 24.013], [0.51, 8.126, 19.812], [2.043, 5.337, 24.012], [7.169, 3.348, 16.523], [8.618, 0.837, 14.989], [7.183, 10.145, 14.352], [1.982, 11.037, 18.755], [0.028, 9.923, 18.805], [3.286, 5.172, 13.509], [2.835, 7.383, 14.067], [4.098, 9.197, 14.753], [0.533, 2.021, 18.186], [3.748, 1.846, 18.519], [-0.434, 1.986, 14.424], [3.954, 3.949, 14.95], [5.307, 10.354, 16.756], [4.182, 2.011, 14.683], [2.246, 5.762, 17.394], [-0.548, 7.462, 17.864], [0.38, 8.789, 16.644], [9.385, 10.098, 16.435], [9.087, 4.39, 19.733], [7.562, 9.988, 18.855], [3.362, 6.812, 16.018], [4.573, 7.57, 18.149], [0.173, 3.201, 16.174]]}, "run_times": ["melt and quench of 2 cells with the learned potential PET-MAD, 64 runs (167 atoms): 2,192 to 5,399 s each on 4 vCPUs (AMD EPYC, Intel Xeon).", "r²SCAN relaxation, 127 runs (167 atoms): 117 to 1,279 s each on 16 vCPUs (AMD EPYC, Intel Xeon).", "HSE06 single point, 4 runs (167 atoms): 496 to 995 s each on 16 vCPUs (AMD EPYC, Intel Xeon)."]}